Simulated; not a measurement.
{"formula": "Tl2USb2S6", "space_group": "P-1", "property": "Bader charges", "method": {"name": "r²SCAN+rVV10, with Bader's analysis of the density", "program": "our DFT code", "known_error": "In our tests on over 100 crystals, our DFT code's and VASP's mean charges of an element differed by 0.01 e in the median, and by about 0.3 e at most, in perchlorates, where our DFT code's match a calculation with all the electrons."}, "notes": ["A Bader charge is not an oxidation state: in a salt it's usually smaller, and in an alloy it also counts how the atoms share the space.", "Our own script averages the atoms' charges, and gives any maximum of the density on a bond between two like atoms of a non-metal or metalloid to those atoms.", "The values leave out spin–orbit coupling.", "The remaining notes are on the crystal's structure and ground state.", "A partly filled 5f shell has several states in r²SCAN, and a calculation can end in one that is up to 0.1 eV per atom above the lowest, with another gap and another ranking of the magnetic orders. An order of the 5f electrons can distort a crystal far more here than it really does: in our tests it strained a cubic one by 3.5%.", "The ground state's moments on uranium are the spins alone, without the orbital moments that spin–orbit coupling brings. The real moments on uranium, and their order, may be quite different, or they may vanish.", "r²SCAN puts the filled 5f levels of uranium too high and the empty ones too low, so the real gap may be much wider than r²SCAN's.", "With spin–orbit coupling a gap in r²SCAN+rVV10 is usually too narrow, so it needn't be nearer the real one than the gap without.", "r²SCAN+rVV10 can choose the wrong magnetic order, or give one to a crystal that really has none."], "caution": "The crystal's structure or ground state is in some doubt; see the notes after the results.", "values": {"mean_charges_e": {"Tl": 0.64, "U": 2.12, "Sb": 1.26, "S": -0.98}, "mean_basin_volumes_Å3": {"Tl": 30.2, "U": 19.9, "Sb": 22.8, "S": 30.0}}, "structure": {"cell": {"a": 7.087, "b": 7.124, "c": 7.577, "alpha": 77.16, "beta": 69.44, "gamma": 60.75}, "sites": [["Tl", "2i", 0.2169, 0.6464, 0.4976], ["U", "1a", 0, 0, 0], ["Sb", "2i", 0.3271, 0.3338, 0.0214], ["S", "2i", 0.0061, 0.3651, 0.7875], ["S", "2i", 0.2126, 0.0464, 0.2116], ["S", "2i", 0.4119, 0.7327, 0.7937]], "relaxed_in": "r²SCAN+rVV10", "starting_structure": "a calculated one from the Alexandria database"}, "ground_state": {"method": "r²SCAN+rVV10", "program": "our DFT code", "energy_above_hull_meV_per_atom": 44, "magnetic_order": "antiferromagnetic", "kind_of_order_is_decided_in_this_method": false}, "notes_on_the_results": {"notes": ["The remaining notes are on the crystal's structure and ground state.", "The crystal's relaxation began in space group C2/m with 11 atoms in the primitive cell, and didn't keep that symmetry.", "The magnetic order is undecided, since the lowest states are too close to rank with confidence.", "The gap depends on the order: in r²SCAN+rVV10 and on the same k-points, another state, with a net moment of 2.0 μB per formula unit, has a gap that is 0.11 eV narrower."]}, "run_times": {"this_property": ["Our DFT code, r²SCAN+rVV10 single point with Bader charges (22 atoms, 90 k-points, spin-polarised): 19 min on 16 vCPUs (Intel Xeon)."]}}